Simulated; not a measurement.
{"formula": "LaY2Bi3", "space_group": "Immm", "property": "optical response and colour of a metal", "method": {"name": "r²SCAN+rVV10", "program": "dft", "known_error": "In our tests on 21 metals, its reflectance near 633 nm missed the measured one by 4 percentage points in the median, but by 19 to 28 in copper, TiN and AuAl₂, and in an earlier test by 38 in VN."}, "notes": ["The spectrum is that of independent particles, without local fields or spin–orbit coupling. The free electrons' damping isn't calculated, but taken as 0.1 eV. The transitions between bands are smeared by 0.1 eV, and their lifetimes, which would smooth peaks and dips, are left out.", "A reflectance is a flat surface's at normal incidence, and the colour is that of its mirror reflection in daylight. They and ε are means over polarisations. The film is free-standing and has that mean ε, and the sunlight is AM1.5G. The sphere is far smaller than the wavelength, and a value for a range is a mean over photon energy. The dip is the lowest clear local minimum from 390 to 750 nm, and its place is only rough.", "r²SCAN+rVV10 misplaces the f levels of La, so the transitions from or to them are unreliable.", "The lowest plasmon is taken as the first energy at which ε₁ rises through zero with an ε₂ under 2, or under 5 if that zero is sharp. The strongest peak of energy loss can lie far higher. Over 8 eV ε₁ often grazes zero, so the plasmon can be many eV wide, and another zero could have counted. Its energy hasn't been tested against measurement."], "caution": "The crystal's structure or ground state is in some doubt; see the notes after the results.", "structure": {"cell": {"a": 4.528, "b": 6.426, "c": 13.572}, "sites": [["La", "2a", 0, 0, 0], ["Y", "4i", 0, 0, 0.3352], ["Bi", "2d", 0.5, 0, 0.5], ["Bi", "4j", 0.5, 0, 0.1736]], "relaxed_in": "r²SCAN+rVV10", "starting_structure": "a calculated one from the Alexandria database"}, "values": {"unscreened_plasma_energy_of_free_electrons_eV": 1.79, "polarisation_of_plasmon_and_onset": "none, as they are those of the mean ε", "lowest_plasmon_eV": 12.62, "interband_onset_eV": null, "reflectance_percent": {"450 nm": 41, "550 nm": 40, "633 nm": 40, "650 nm": 40}, "permittivity_at_633_nm": {"ε1": 10, "ε2": 12}, "dip_in_reflectance": {"wavelength_nm": 670, "reflectance_percent": 40}, "interband_ε2": {"0.5 eV": 2.2, "0.75 eV": 3.2, "1 eV": 12, "1.25 eV": 15, "1.5 eV": 13, "2 eV": 12, "3 eV": 13, "5 eV": 9.1}, "colour_CIELAB": {"L*": 70, "a*": 0, "b*": -1, "C*": 1}, "sunlight_absorbed_by_an_opaque_piece_percent": 59, "daylight_through_a_10_nm_film_percent": 33, "width_of_hyperbolic_range_eV": 0.0, "absorption_of_a_small_sphere_in_water_um2_per_um3": {"400 to 700 nm": 11, "700 to 1350 nm": 4.3}, "mean_interband_ε2_from_800_to_2500_nm": 9.7}, "ground_state": {"method": "r²SCAN+rVV10", "program": "dft", "energy_above_hull_meV_per_atom": 14, "magnetic_order": "none"}, "notes_on_the_results": {"notes": ["The mean ε₁ first rises through zero at 0.43 eV, but with an ε₂ of 7.3 that is too damped to count as a plasmon. The lowest zero that is sharp, or has little loss, is the plasmon at 12.62 eV.", "Up to 8 eV, the mean ε₂ of the transitions between bands has local peaks of 16 at 1.2 eV and 14 at 3.8 eV. It is already over 1 at 0.3 eV, the lowest energy that is looked at, so no onset is given. A clear window, in which it stays under 1 just above the plasmon, is looked for only where the plasmon lies under 5 eV.", "The absorption of a small sphere of it in water has no strong, clear peak between 0.5 and 5 eV, but rises to 57 μm² per μm³ by 5 eV. The sphere's plasmon needs ε₁ near −3.5 and a small ε₂.", "From 4.14 eV to 4.34 eV, ε₁ is negative for one polarisation and positive for another, and that is the widest of several such stretches. But to count as hyperbolic it has to be larger in size than ε₂ in both, and no such range is 0.05 eV wide. Within that stretch it comes nearest at 4.24 eV, where ε is −0.34 + 11i along a, 1.3 + 11i along b and 0.56 + 11i along c.", "The remaining notes are on the crystal's structure and ground state.", "Another structure of this formula, one from OQMD in space group P-3m1, lies 9 meV per atom below the crystal.", "Spin–orbit coupling takes the ground state's density of states at the Fermi level from 0.11 to 0.15 per eV per atom."]}, "run_times": {"this_property": ["r²SCAN+rVV10 single point with independent-particle optics (6 atoms, 320 k-points, 160-point k-mesh for the optics, 116 bands, k·p interpolation between the k-points): 63 s on 4 vCPUs (AMD EPYC)."]}}